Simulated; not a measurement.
{"formula": "Zr5Sn3S", "space_group": "P6_3/mcm", "property": "Bader charges", "method": {"name": "r²SCAN, with Bader's analysis of the density", "program": "our DFT code", "known_error": "In our tests on over 100 crystals, our DFT code's and VASP's mean charges of an element differed by 0.01 e in the median, and by about 0.3 e at most, in perchlorates, where our DFT code's match a calculation with all the electrons."}, "notes": ["Sites are numbered by element in the order of the structure's list, and are given only where an element's atoms differ by 0.05 e or more.", "A Bader charge is not an oxidation state: in a salt it's usually smaller, and in an alloy it also counts how the atoms share the space.", "Our own script averages the atoms' charges, and gives any maximum of the density on a bond between two like atoms of a non-metal or metalloid to those atoms.", "Electrons between the atoms, as in an electride, count as an atom's unless the density has a maximum there.", "The values leave out spin–orbit coupling."], "structure": {"cell": {"a": 8.556, "c": 5.989}, "sites": [["Zr", "4d", "1/3", "2/3", 0], ["Zr", "6g", 0.2522, 0, 0.25], ["Sn", "6g", 0.6004, 0, 0.25], ["S", "2b", 0, 0, 0]], "relaxed_in": "r²SCAN", "starting_structure": "a calculated one from the Materials Project"}, "values": {"mean_charges_e": {"Zr": 1.24, "Sn": -1.58, "S": -1.47}, "charges_of_unlike_sites_e": {"Zr1": 1.05, "Zr2": 1.37}, "mean_basin_volumes_Å3": {"Zr": 16.5, "Sn": 29.3, "S": 19.7}}, "ground_state": {"method": "r²SCAN", "program": "our DFT code", "energy_above_hull_meV_per_atom": 0, "magnetic_order": "none"}, "run_times": {"this_property": ["Our DFT code, r²SCAN single point with Bader charges (18 atoms, 324 k-points): 13 s on 16 vCPUs (AMD EPYC)."]}}